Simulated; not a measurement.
{"formula": "Tm2MgGe2", "space_group": "P4/mbm", "property": "surface energy and work function", "of": {"face": "(1 1 0)", "terminations": ["2 Mg, with Tm at 0.73 Å beneath it as cut", "Tm, with Ge at 0.54 Å beneath it as cut"]}, "method": {"name": "r²SCAN on a slab", "program": "our DFT code", "known_error": "In our r²SCAN tests, work functions were 0.2 eV too low on average and up to 0.7 (37 faces of 16 crystals), and five elements' mean surface energies within 21% of measurement; compounds' are untested."}, "notes": ["The surface stress is rough: in our test on one face of a metal, it went from 0.8 to 1.9 N/m with the mesh and the thickness.", "The cut breaks 19.0 Tm–Mg (3.36 Å), 9.5 Mg–Ge (2.83 Å) and 9.5 Tm–Ge (2.90 Å) bonds per nm², for the two new faces together.", "The slab's two sides differ, so its energy and stress are their means, and any pair of numbers is in the order of the terminations.", "The slab is bare and stoichiometric. A learned potential (PET-OMat) chose its cut and starting positions, from which r²SCAN relaxed it, with its middle held. A reconstruction may have been missed, and no other thickness was tried.", "The remaining notes are on the crystal's structure and ground state.", "Tm is calculated as trivalent, with its 4f electrons held in the core, so their moment and levels are left out. Its PAW file is pslibrary's, regenerated with an added f projector that was set by agreement with VASP."], "values": {"mean_surface_energy_J_per_m2": 1.53, "work_function_eV": [3.75, 2.92], "mean_tensile_surface_stress_averaged_over_directions_N_per_m": 1.0, "outer_atoms_move_out_from_slab_middle_A": [{"Mg": 0.03}, {"Tm": -0.22}]}, "structure": {"cell": {"a": 7.152, "c": 4.169}, "sites": [["Tm", "4g", 0.1774, 0.6774, 0], ["Mg", "2b", 0, 0, 0.5], ["Ge", "4h", 0.376, 0.876, 0.5]], "relaxed_in": "r²SCAN", "starting_structure": "a calculated one from the Materials Project", "slab": {"atoms": 30, "thickness_A": 15.2, "surface_cell": {"a": 4.17, "b": 10.11, "gamma": 90.0}}}, "ground_state": {"method": "r²SCAN", "program": "our DFT code", "energy_above_hull_meV_per_atom": 0, "magnetic_order_without_4f_moments": "none"}, "notes_on_the_results": {"notes": ["Another cut of this face gives 1.47 J/m²."]}, "run_times": {"this_property": ["The learned potential PET-OMat, first guess at the structure, which DFT may not use (10 atoms): 11 s on 4 vCPUs (AMD EPYC).", "The learned potential PET-OMat, screening and relaxations of candidate slabs, 3 runs (at most 112 atoms): from 43 s (1 face) to 2.8 min (12 faces) on 16 vCPUs (AMD EPYC), summing to 4.3 min.", "Our DFT code, r²SCAN relaxation in a fixed cell, 5 runs (cell with vacuum): from 41 s (20 atoms, 54 k-points, 5 steps) to 67 s (30 atoms, 36 k-points, 4 steps) on 16 vCPUs (AMD EPYC), summing to 4.8 min.", "Our DFT code, r²SCAN single point, 9 runs: from 13 s (10 atoms, 1,014 k-points) to 83 s (40 atoms, 52 k-points, cell with vacuum) on 16 vCPUs (AMD EPYC), summing to 6.4 min.", "Together these used 4.2 vCPU-hours.", "These runs were for 5 cuts of its faces together."]}}